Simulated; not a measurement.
{"property": "binding of a point defect to a dislocation", "host": "InP", "host_structure": "zinc-blende", "dislocation": "30° Shockley partial", "burgers_vector": "1/6⟨112⟩, 2.41 Å long", "line": "⟨110⟩", "glide_plane": "{111}", "core": "P core", "form": "glide set, with its core atoms paired along the line", "defect": "Te in place of P", "series": ["Substitutes for P, and its vacancy, at the 30° Shockley partial (P core) in InP, by defect", "Te in place of P at the dislocations of InP, by dislocation"], "definition": "The defect's energy in the perfect crystal less that at its best place found at the core, each over the same cell without it, so that a positive value means attraction. The defect is defined by the atoms added and removed, and may take any shape. The main value has the Fermi level at the middle of each method's own gap, and on each side the charge that HSE06 makes stable there, among those found. The cores' own bands keep their filling.", "cell": "A periodic cell of 576 atoms, 16.7 Å long along the line, has two straight dislocations of opposite sign, joined by a ribbon of intrinsic stacking fault. Each lies 20 Å from the nearest other, and the cell was strained to cancel its mean stress, except along the line. The two cores are chemically unlike, and can carry opposite charges, which shifts each one's electrostatic potential. One dislocation takes the defect.", "method": "Plane-wave PAW DFT in our DFT code, at 0 K, with no vibrations or spin–orbit coupling. Every run has a cutoff of 330 eV (the middle of its fade, and below the program's default for many elements) and Gaussian smearing of 0.01 eV. r²SCAN relaxed the structures, at its own lattice. The values in HSE06 and a dielectric-dependent r²SCAN hybrid (10.3% exact exchange, which is 1/ε∞ in r²SCAN) are single points on those. Each supercell's energy follows our DFT code's search for lower electronic states, magnetic ones included. The reference is a perfect supercell of 576 atoms with the same length along the line. Forces are under 0.02 eV/Å, at the k-point (¼, ¼, ¼). Charged cells have Kumagai and Oba's correction, with r²SCAN's static permittivity (a mean of 12.7), and the two cells are aligned by the potential at the atoms farthest from the cores. A charge counts only where our own test finds its carriers bound to the defect, and not spread through the cell or along a core. A carrier that only a hybrid's own relaxation would trap is missed.", "search": "At the core the learned potential PET-MAD made 64 relaxations, from unlike sites and from random leaps. At each charge of the main search another learned potential relaxed 44 starts. DFT relaxed 23 structures: the lowest of those and some sites picked for their strain or bonding, and at other charges its own lowest and some with a bond opened. The perfect crystal was searched likewise, with 3 in DFT.", "known_errors": "This kind of calculation missed its small check against measurements. In Si, r²SCAN binds neutral O 44% and neutral B 90% more strongly than measured, and neutral Au 53% more weakly, though measurements average over sites. A weaker check of sites, mostly against images of nitride alloys, passed with 9 of 10: in eight cases in GaN, AlN and diamond (four from one experiment) r²SCAN puts the solute on the observed side of the core, as its size alone would, and in GaN it picks the dislocation that gathers more Al, but not the one that gathers more Mg. Binding energies in other hosts, and the charge levels, are unchecked. In 15 repeats, a cell with 1.8 times the atoms changed r²SCAN's binding by 0.025 eV (3%) on average, and by up to 0.08 eV (20%) for a charged dopant in GaAs. In 5, a longer line changed it by 0.016 eV (1%) on average. In 29 random cases, two searches from different seeds, one twice as wide and neither with exchanges of atoms, gave main values within 0.05 eV in 25. For a vacancy and an interstitial in SiC they differed by 0.6 and 0.7 eV (19 and 66%). In 6 cases the energy at some charge differed by over 0.1 eV, so the other charges and the levels are less sure. On 67 bindings in 14 semiconductors, r²SCAN in VASP differed by 0.024 eV (2%) on average, and at most by 0.18 eV (43%), for Cu in InP. That leaves out five in which VASP ended in another spin state, and those in which it gave no value. In 58 tests of r²SCAN, PBEsol and RPBE on small cells, these settings gave forces within 0.5% of those at 600 eV with the default cores.", "doubts": ["A charged defect's binding here includes the electrostatic potential of a charged line, which depends on the distance to the other core, and in a real crystal on its screening.", "Some of these results are doubtful; see the notes after them."], "charge": {"at_the_core": 1, "in_the_perfect_crystal": 1}, "binding_energy_eV": {"r²SCAN": 0.1, "HSE06": 0.1, "dielectric-dependent r²SCAN hybrid": 0.1}, "agreement": "All find attraction. They span 0.00 eV, or 0% of their mean size.", "by_charge": {"+1": {"r²SCAN at the core": "4 In at 2.89–2.92 Å, 0.0 μB", "r²SCAN in the perfect crystal": "4 In at 2.86 Å, 0.0 μB", "binding_eV": {"r²SCAN": 0.1, "HSE06": 0.1}}, "0": {"r²SCAN at the core": "4 In at 2.86–2.93 Å, 1.0 μB, and metastable, as freeing carriers to a band gains 0.13 eV", "r²SCAN in the perfect crystal": "leaves electrons in a band"}, "−1": {"r²SCAN at the core": "3 In at 2.76–2.82 Å, 0.0 μB", "r²SCAN in the perfect crystal": "leaves electrons in a band"}, "−2": {"r²SCAN at the core": "leaves electrons in a band", "r²SCAN in the perfect crystal": "not calculated"}, "−3": {"r²SCAN at the core": "3 In at 2.76–2.78 Å, 0.0 μB, but not stable while the clean core is neutral, so the core itself may hold these carriers", "r²SCAN in the perfect crystal": "not calculated"}}, "charge_levels": {"about": "Transitions between the charges that count, in eV above the perfect crystal's valence edge, so with no shallow, hydrogen-like ones. HSE06 has only the charges that r²SCAN makes stable in or near its gap, at the core or in the crystal. The core's are given only within the window in which the clean core stays neutral, as judged by the clean array's bands and by opening a bond to trap two carriers.", "r²SCAN": {"crystal's_gap": 1.03, "in_the_perfect_crystal": "none found", "window": [0.49, 0.99], "at_the_core": {"+1/−1": 0.58}, "binding_eV_with_the_Fermi_level_at_the_window's_ends": [0.1, 0.93]}, "HSE06": {"crystal's_gap": 1.36, "in_the_perfect_crystal": "none found", "window": [0.55, 1.29], "at_the_core": {"+1/−1": 0.87}, "binding_eV_with_the_Fermi_level_at_the_window's_ends": [0.1, 0.94]}}, "by_place": {"about": "r²SCAN's binding at each unlike place that it relaxed, with the charge +1 there and in the perfect crystal. It leaves out 1 where the defect didn't hold that charge or the other dislocation changed, which may be lower.", "columns": ["x from the core's middle (Å)", "y", "the clean site's volume (% over the crystal's)", "nearest atoms", "binding (eV)"], "rows": [[-2.0, 3.0, 5.9, "4 In at 2.89–2.92 Å", 0.1], [-2.0, 3.0, 3.3, "4 In at 2.86–2.94 Å", 0.08], [10.1, 9.9, 0.0, "4 In at 2.86 Å", 0.0, "between the dislocations"], [1.1, -4.0, -5.0, "4 In at 2.80–2.84 Å", -0.3], [-0.2, -0.5, -3.5, "1 P + 3 In at 2.53–3.02 Å", -0.45]]}, "structures_in_r²SCAN": {"about": "Of the main states. Atoms are given in Å from the guest, with z along the line, and at the core y normal to {111}. The crystal's nearest neighbours are 2.56 Å apart. A Löwdin charge depends on its basis, and suits only a comparison of the two places.", "clean_core": {"period_ang": 8.35, "in_8.35_ang_of_line": {"rings_of_3_4_5_or_7_atoms": {"5": 3}, "atoms_without_their_four_usual_neighbours": {"P bonded to 3 In and 1 P": 2}}, "shortest_and_longest_bonds_ang": {"In–P": [2.51, 2.68], "P–P": [2.24, 2.24]}, "least_and_greatest_bond_angle_deg": [89, 127]}, "at_the_core": {"ang_from_the_core's_middle": 3.6, "side": "away from the extra half-plane (stretched)", "clean_site's_Voronoi_volume_percent_over_the_crystal's": 5.9, "clean_site's_neighbours": {"In": 4}, "electron's_potential_energy_at_the_clean_site_over_the_far_atoms'_eV": -0.2, "nearest_atoms": "4 In at 2.89–2.92 Å", "ang_off_its_site": 0.04, "host_atoms_that_moved_over_0.3_bonds": 0, "Lowdin_charge_e": 0.03, "moment_added_to_the_cell_muB": 0.0, "charge_correction_eV": 0.06, "atoms": ["Te 0.00 0.00 0.00", "In -0.39 -2.79 -0.65", "In -1.42 1.01 2.31", "In -1.46 0.98 -2.31", "In 2.74 0.92 0.44", "P -1.45 -3.40 1.61", "P 3.76 0.00 -1.68", "P -0.07 0.03 -4.21", "P -1.26 3.49 -1.98", "P -0.07 0.04 4.24", "P 2.44 3.45 0.35", "P -3.77 0.06 2.04", "P -1.24 3.53 2.21", "P -3.84 0.07 -2.16", "P 1.83 -3.60 -1.78", "In 2.40 0.84 -3.79", "P 3.75 -0.03 2.62", "In -0.48 -2.48 3.83"]}, "in_the_perfect_crystal": {"nearest_atoms": "4 In at 2.86 Å", "ang_off_its_site": 0.0, "host_atoms_that_moved_over_0.3_bonds": 0, "Lowdin_charge_e": 0.07, "moment_added_to_the_cell_muB": 0.0, "charge_correction_eV": 0.06, "atoms": ["Te 0.00 0.00 0.00", "In -1.35 0.96 -2.33", "In -1.35 0.96 2.33", "In 2.69 0.96 0.00", "In 0.00 -2.86 0.00", "P 0.01 -0.01 -4.22", "P 0.01 -0.01 4.23", "P 3.66 -0.01 -2.13", "P 3.66 -0.01 2.13", "P 1.23 -3.45 2.13", "P 1.23 -3.45 -2.13", "P 2.43 3.47 0.00", "P -2.46 -3.45 0.00", "P -1.22 3.47 -2.11", "P -3.68 -0.01 2.11", "P -3.68 -0.01 -2.11", "P -1.22 3.47 2.11"]}}, "notes_on_the_results": {"doubts": ["At the main charge, a state 0.23 eV lower in r²SCAN was set aside, as the other dislocation's bonds had changed in it."]}, "run_times": ["r²SCAN relaxation of the host alone in the dipole's cell, with a search for lower electronic states, in our DFT code (576 atoms): 53 s on one H100.", "a search of a defect's sites and shapes, with the learned potential PET-MAD, 2 runs (576 atoms): 162 to 240 s each on 16 vCPUs (AMD EPYC).", "r²SCAN relaxation of the defect in the dipole's cell, with a search for lower electronic states, in our DFT code, 23 runs (576 atoms): 54 to 172 s each on one H100.", "relaxations with a learned potential, and not DFT, 8 runs (576 atoms): 2 to 11 s each on one shared H100.", "r²SCAN relaxation of the host after the guest has left, in the dipole's cell, with a search for lower electronic states, in our DFT code, 4 runs (576 atoms): 70 to 85 s each on one H100.", "HSE06 single point of the defect in the dipole's cell, with a search for lower electronic states, in our DFT code, 2 runs (576 atoms): 141 to 143 s each on one H100.", "HSE06 single point of the host alone in the dipole's cell, with a search for lower electronic states, in our DFT code (576 atoms): 116 s on one H100.", "r²SCAN relaxation of carriers that the clean core traps, in the dipole's cell, with a search for lower electronic states, in our DFT code, 2 runs (576 atoms): 64 to 370 s each on one H200.", "HSE06 single point of carriers that the clean core traps, in the dipole's cell, with a search for lower electronic states, in our DFT code (576 atoms): 123 s on one H100.", "dielectric-dependent r²SCAN hybrid single point of the defect in the dipole's cell, with a search for lower electronic states, in our DFT code (576 atoms): 174 s on one H100.", "dielectric-dependent r²SCAN hybrid single point of the host alone in the dipole's cell, with a search for lower electronic states, in our DFT code (576 atoms): 146 s on one H200.", "r²SCAN relaxation of the host alone in the perfect supercell, with a search for lower electronic states, in our DFT code (576 atoms): 46 s on one H100.", "r²SCAN relaxation of the defect in the perfect supercell, with a search for lower electronic states, in our DFT code, 3 runs (576 atoms): 53 to 68 s each on one H100.", "HSE06 single point of the defect in the perfect supercell, with a search for lower electronic states, in our DFT code (576 atoms): 140 s on one H100.", "HSE06 single point of the host alone in the perfect supercell, with a search for lower electronic states, in our DFT code (576 atoms): 111 s on one H200.", "dielectric-dependent r²SCAN hybrid single point of the defect in the perfect supercell, with a search for lower electronic states, in our DFT code (576 atoms): 183 s on one H100.", "dielectric-dependent r²SCAN hybrid single point of the host alone in the perfect supercell, with a search for lower electronic states, in our DFT code (576 atoms): 148 s on one H200."]}